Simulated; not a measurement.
{"formula": "CaScCr2O8", "space_group": "I-4m2", "property": "magnetic moments under pressure", "method": {"name": "r²SCAN+U (U = 1 eV on Cr), from cells of slightly less and more volume with the shape and atoms relaxed, at 0 K", "program": "dft", "known_error": "In our tests of r²SCAN on three strongly magnetic metals, the net moment's fall with pressure was within 12% of the measured one in two of them, but three times too small in YFe₂, and in 29 crystals whose d ln m/d ln V was 1 or more, another meta-GGA found no magnetic order in half, and typically differed by a factor of two in the rest."}, "notes": ["The remaining notes are on the crystal's structure and ground state.", "r²SCAN+U can choose the wrong magnetic order, or give one to a crystal that really has none."], "caution": "Some of these results are doubtful; see the notes after them.", "values": {"log_moment_slope_with_log_volume": 0.32, "hydrostatic_bulk_modulus_GPa": 125}, "structure": {"cell": {"a": 6.96, "c": 6.132}, "sites": [["Ca", "2a", 0, 0, 0], ["Sc", "2c", 0, 0.5, 0.25], ["Cr", "2b", 0, 0, 0.5], ["Cr", "2d", 0, 0.5, 0.75], ["O", "8i", 0.1971, 0, 0.6639], ["O", "8i", 0.3197, 0, 0.0796]], "relaxed_in": "r²SCAN+U (U = 1 eV on Cr)", "starting_structure": "a calculated one from the Alexandria database"}, "ground_state": {"method": "r²SCAN+U", "program": "dft", "energy_above_hull_meV_per_atom": 75, "magnetic_order": "ferromagnetic", "kind_of_order_is_decided_in_this_method": false}, "notes_on_the_results": {"notes": ["With 2% less and more volume (steps of 0.02 in ln V), and the shape and atoms relaxed, in the same magnetic order, the pressure changes by +2.63 and −2.36 GPa, which is a bulk modulus of 125 GPa. Each 1% of volume changes a by 0.37% and c by 0.27%.", "The integral of the spin density's size, which is 0.11 μB per atom, changes by −0.62% when squeezed and by +0.67% when stretched, so d ln m/d ln V is 0.32. The net moment doesn't change.", "Its elastic constants didn't settle whether the structure is mechanically stable, and these results are for it with its symmetry kept.", "The remaining notes are on the crystal's structure and ground state.", "The magnetic order is undecided, since the lowest states are too close to rank with confidence.", "The Cr ions lie on a symmetry axis and, by a rough count from the net moment, may have their d level partly filled. Uniform strains that split it led to no clearly lower state, but no run started from a Jahn–Teller distortion that alternates from ion to ion. So r²SCAN+U could have missed a gap that needs such a distortion, or an order of the orbitals or charges.", "The ground state's Fermi level lies about 0.2 eV above a gap of about 1.7 eV, with 1 electron between them for every 12 atoms.", "The crystal comes out as a metal with its U, which suits insulators: a U favours moments, and an order of charges or orbitals that would open a gap can be missed."]}, "run_times": {"this_property": ["r²SCAN+U relaxation in a fixed cell, 5 runs (12 atoms, 576 k-points, spin-polarised): from 31 s to 52 s (both of those: 3 steps) on 16 vCPUs (Intel Xeon), summing to 3.3 min."]}}